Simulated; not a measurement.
{"title": "First ligand exchange, on hydroxylated β-Ga₂O₃(010), with 5.8 terminal OH and 5.8 bridging OH per nm²: GaMe₃ binds at O–H and loses Me as CH₄", "sort": "first ligand exchange", "process": "Steps of this sort occur in a precursor's half-cycle of atomic layer deposition. These molecules and this surface are one of many combinations that were calculated for comparison, and need not be a working process.", "equation": "O–H* + GaMe₃ → O–GaMe₂* + CH₄", "notation": "A star marks what is bound to the surface. Me is methyl.", "surface": "hydroxylated β-Ga₂O₃(010), with 5.8 terminal OH and 5.8 bridging OH per nm²", "molecules": ["GaMe₃, trimethylgallium (TMGa)", "CH₄, methane"], "series": [{"series": "on several surfaces: GaMe₃ binds at X–H and loses Me as CH₄", "what_changes": "the surface", "here": "hydroxylated β-Ga₂O₃(010), with 5.8 terminal OH and 5.8 bridging OH per nm²"}, {"series": "on hydroxylated β-Ga₂O₃(010), with 5.8 terminal OH and 5.8 bridging OH per nm²: MMe₃ binds at O–H and loses Me as CH₄", "what_changes": "the central atom M", "here": "Ga"}, {"series": "on hydroxylated β-Ga₂O₃(010), with 5.8 terminal OH and 5.8 bridging OH per nm²: GaL₃ binds at O–H and loses L as HL", "what_changes": "the ligand L", "here": "Me"}, {"series": "on hydroxylated β-Ga₂O₃(010), with 5.8 terminal OH and 5.8 bridging OH per nm²: a precursor of Ga binds at O–H and loses Me as CH₄", "what_changes": "the rest of the precursor", "here": "GaMe₃"}, {"series": "on hydroxylated β-Ga₂O₃(010), with 5.8 terminal OH and 5.8 bridging OH per nm²: GaMe₃ loses one Me after another, the first as it arrives from the gas", "what_changes": "the number of ligands already lost", "here": 0}], "method": {"slab": "The slab was cut from the bulk crystal, with 6 planes, of which the lowest 2 are held. Water was split on it, at places that were sought with the learned potential PET-MAD and ranked in r²SCAN+rVV10. Its back has the same ending, which is held too. The cell has r²SCAN+rVV10's own lattice constants. For this record DFT relaxed all but the 64 held atoms of the slab's 168 (Ga₄₈H₃₂O₈₈), in a periodic cell of 11.59 by 12.21 Å at 104° (1.37 nm²) that is 27.5 Å high.", "dft": "Plane-wave PAW DFT in our DFT code, with a cutoff of 540 eV (around which the plane waves fade out), the Γ point alone, Gaussian smearing of 0.01 eV and a dipole correction. Each gas is one molecule in a box, at the same cutoff. Structures were converged on r²SCAN+rVV10's own forces, to 0.03 eV/Å unless a doubt says otherwise, by our optimiser, in which a learned potential only chooses the next point. Each energy is then a single point with a search for lower electronic states, magnetic ones included. The values in HSE06-D3(BJ), rev-vdW-DF2, RPBE and ωB97M-V are such single points on r²SCAN+rVV10's structures, and not those methods' own minima or saddles. RPBE has no dispersion term, so can put a state that dispersion binds, as it does a large adsorbed molecule, far too high.", "search": "Paths were searched with the potential PET-MAD (PET-MAD-S 1.6, learned from r²SCAN without spin), with D3(BJ) added. From 32 choices of reacting atoms it relaxed 224 poses with the bonds half made, tried to climb from 32 of them to saddles, and drove the bonds from 20 other starts, and found 47 paths, repeats included. The choices were of these sorts: at an OH bonded to one Ga, with that group's own hydrogen; at an OH bonded to one Ga, with the proton of a neighbour, an OH bonded to one Ga; at an OH bonded to one Ga, with the proton of a neighbour, an OH bonded to two Ga; at an OH bonded to two Ga, with that group's own hydrogen, from a start that also touches an OH bonded to one Ga; at an OH bonded to one Ga, with that group's own hydrogen, from a start that also touches an OH bonded to two Ga. A second learned potential made 187 further searches for saddles and relaxed 200 poses of the adsorbed gas. The path that is given began as the second potential's proposal. 10 of the lowest paths were then tried in DFT. The record gives one that runs downhill from the gas if there is one, and otherwise the lowest, preferring those without side reactions. Each saddle has a negative curvature in DFT, and was followed down on both sides. A lower path, or another reaction altogether, may exist. Any barrier between the gas and the path's start wasn't searched for in DFT.", "zero_point_terms": "They are harmonic, from the vibrations of 20 atoms at and around the reacting bonds, with all the others held. Each is for r²SCAN+rVV10's own states, and needn't suit a method whose value is between others.", "warnings": "The optimiser's points go through the program's interface for dynamics, which can warn of a trajectory's energy whenever the search jumps to an unrelated structure. A real change of electronic state at a given structure shows against its single point, and is then listed as a doubt."}, "known_errors": ["This sort of step missed our check against measurements. Against 4 measured apparent activation energies, of silanes with silica's OH and of water with Al–CH₃, with zero-point terms added, r²SCAN+rVV10 was off by 0.27 eV on average (31% of their mean size), and too low in 2. On the same structures the error was 0.26 eV (30%) in HSE06-D3(BJ), 0.28 eV (33%) in rev-vdW-DF2, 0.48 eV (56%) in RPBE. Of 5 differences over 0.3 eV between those cases, r²SCAN+rVV10 had the right sign in 3, and was off by 0.45 eV (55%) on average. One reference was measured in supercritical CO₂, and one is our slope through two measured rates. No barrier of a metal precursor, or on a nitride, was checked. As a rough test of energies, one molecule's ligand exchanges in r²SCAN+rVV10 released this share of a whole cycle's measured heat, which includes the film's condensation: 72% for Al₂O₃.", "In 97 random steps of this kind, searched with one potential, a second search with twice the tries found a path more than 0.1 eV lower, or one with no barrier, in 16, where barriers averaged 0.9 eV. Three slower ones hadn't ended, and neither search can find a mechanism that wasn't among its routes.", "On our structures, mostly of non-metals, VASP's single points repeated 133 of r²SCAN+rVV10's barriers to 0.008 eV on average (1% of their mean size), and 159 reaction energies to 0.012 eV (1%). A finer k-mesh moved such values by under 0.01 eV on average (under 1%), and by 0.17 eV at most.", "Energies are electronic ones, extrapolated to no smearing, with no zero-point, thermal or entropy terms and no spin–orbit coupling. They hold for this slab and coverage, and the slab's size wasn't varied for this case."], "reacting_bonds": {"site_and_mechanism": "at an OH bonded to two Ga, with that group's own hydrogen, from a start that also touches an OH bonded to one Ga", "bonds_to_form": ["H150–C174", "Ga169–O138"], "bonds_to_break": ["O138–H150", "Ga169–C174"], "pairs_that_the_search_drew_together": ["Ga169–O156"]}, "outcome": "One saddle was found on the path.", "values": [{"quantity": "barrier", "definition": "The energy of the saddle less that of the path's start.", "eV": {"r²SCAN+rVV10": 0.77, "HSE06-D3(BJ)": 0.84, "rev-vdW-DF2": 0.74, "RPBE": 0.88, "ωB97M-V": 0.95}, "agreement": "The slab's 4 methods with dispersion span 0.21 eV, or 27% of r²SCAN+rVV10's value.", "zero_point_term_to_add_eV": {"r²SCAN+rVV10": -0.12}}, {"quantity": "saddle's energy from the gas", "definition": "The energy of the saddle less that of the reactants apart. It's negative where the saddle lies below the gas's level.", "eV": {"r²SCAN+rVV10": -0.34, "HSE06-D3(BJ)": -0.24, "rev-vdW-DF2": -0.13, "RPBE": 0.99, "ωB97M-V": -0.13}, "agreement": "The slab's 4 methods with dispersion agree on the sign, and span 0.21 eV, or 62% of r²SCAN+rVV10's value. RPBE, without dispersion, has the opposite sign to r²SCAN+rVV10.", "zero_point_term_to_add_eV": {"r²SCAN+rVV10": -0.03}}, {"quantity": "reverse barrier", "definition": "The energy of the saddle less that of the path's end.", "eV": {"r²SCAN+rVV10": 1.94, "HSE06-D3(BJ)": 1.96, "rev-vdW-DF2": 1.81, "RPBE": 1.72, "ωB97M-V": 2.1}, "agreement": "The slab's 4 methods with dispersion span 0.29 eV, or 15% of r²SCAN+rVV10's value.", "zero_point_term_to_add_eV": {"r²SCAN+rVV10": -0.13}}, {"quantity": "largest rise", "definition": "Each method's own largest rise from one state to a later one, between the reactants and the products, among the states that it calculated. In r²SCAN+rVV10 it's from the path's start to the saddle.", "eV": {"r²SCAN+rVV10": 0.77, "HSE06-D3(BJ)": 0.84, "rev-vdW-DF2": 0.74, "RPBE": 0.99, "ωB97M-V": 0.95}, "agreement": "The slab's 4 methods with dispersion span 0.21 eV, or 27% of r²SCAN+rVV10's value.", "zero_point_term_to_add_eV": {"r²SCAN+rVV10": -0.12}}, {"quantity": "adsorption energy", "definition": "The energy of the path's start less that of the reactants apart. It's negative where the gas binds, before it reacts. Only places near the reacting sites were searched.", "eV": {"r²SCAN+rVV10": -1.11, "HSE06-D3(BJ)": -1.08, "rev-vdW-DF2": -0.87, "RPBE": 0.11, "ωB97M-V": -1.08}, "agreement": "The slab's 4 methods with dispersion agree on the sign, and span 0.24 eV, or 22% of r²SCAN+rVV10's value. RPBE, without dispersion, has the opposite sign to r²SCAN+rVV10.", "zero_point_term_to_add_eV": {"r²SCAN+rVV10": 0.09}}, {"quantity": "reaction energy", "definition": "The energy of the products apart less that of the reactants apart. It's negative where the step releases energy. The surface after was relaxed from this path's end, and may not be in its lowest form.", "eV": {"r²SCAN+rVV10": -2.07, "HSE06-D3(BJ)": -1.98, "rev-vdW-DF2": -1.78, "RPBE": -0.91, "ωB97M-V": -2.02}, "agreement": "The slab's 4 methods with dispersion agree on the sign, and span 0.29 eV, or 14% of r²SCAN+rVV10's value. RPBE, without dispersion, has the same sign as r²SCAN+rVV10.", "zero_point_term_to_add_eV": {"r²SCAN+rVV10": 0.04}}, {"quantity": "reaction energy before anything leaves", "definition": "The energy of the path's end less that of the reactants apart.", "eV": {"r²SCAN+rVV10": -2.28, "HSE06-D3(BJ)": -2.19, "rev-vdW-DF2": -1.94, "RPBE": -0.73, "ωB97M-V": -2.23}, "agreement": "The slab's 4 methods with dispersion agree on the sign, and span 0.34 eV, or 15% of r²SCAN+rVV10's value. RPBE, without dispersion, has the same sign as r²SCAN+rVV10.", "zero_point_term_to_add_eV": {"r²SCAN+rVV10": 0.1}}, {"quantity": "desorption energy of what leaves", "definition": "The energy of the products apart less that of the path's end. It includes the surface's relaxation afterwards, and no barrier to it was searched for.", "eV": {"r²SCAN+rVV10": 0.21, "HSE06-D3(BJ)": 0.21, "rev-vdW-DF2": 0.16, "RPBE": -0.18, "ωB97M-V": 0.22}, "agreement": "The slab's 4 methods with dispersion agree on the sign, and span 0.06 eV, or 29% of r²SCAN+rVV10's value. RPBE, without dispersion, has the opposite sign to r²SCAN+rVV10.", "zero_point_term_to_add_eV": {"r²SCAN+rVV10": -0.05}}], "rate_constants": {"about": "log₁₀ of rates in s⁻¹ over one saddle at one site, by harmonic transition-state theory. Each takes its method's energies, and r²SCAN+rVV10's quantum vibrations of the atoms that the zero-point terms cover, with those under 50 cm⁻¹ raised to that. The spread is that of the methods with dispersion. It isn't the whole error, since tunnelling, other paths, anharmonic motion and the other atoms' entropy are left out. None is given where a barrier is too low for the theory, or from a molecule that the method binds by under 3kT. They haven't been checked against measurements, and aren't rates of growth or etching.", "tables": [{"of": "From the gas over the saddle. It's for a free site and an ideal gas at 1 Torr, and holds while adsorbed molecules mostly desorb again. None is given where they would mostly fill the site.", "rates": [{"celsius": 100, "log10_per_second": {"r²SCAN+rVV10": null, "HSE06-D3(BJ)": 2.9, "rev-vdW-DF2": 1.5, "RPBE": -13.6, "ωB97M-V": 1.5}}, {"celsius": 200, "log10_per_second": {"r²SCAN+rVV10": 3.3, "HSE06-D3(BJ)": 2.2, "rev-vdW-DF2": 1.0, "RPBE": -10.8, "ωB97M-V": 1.0}, "spread_in_decades": 2.3}, {"celsius": 300, "log10_per_second": {"r²SCAN+rVV10": 2.6, "HSE06-D3(BJ)": 1.8, "rev-vdW-DF2": 0.8, "RPBE": -9.0, "ωB97M-V": 0.8}, "spread_in_decades": 1.8}, {"celsius": 400, "log10_per_second": {"r²SCAN+rVV10": 2.2, "HSE06-D3(BJ)": 1.5, "rev-vdW-DF2": 0.7, "RPBE": -7.7, "ωB97M-V": 0.6}, "spread_in_decades": 1.6}]}, {"of": "From the path's start over the saddle. The molecule can desorb instead, so this doesn't rank gases by how readily they react.", "rates": [{"celsius": 100, "log10_per_second": {"r²SCAN+rVV10": 4.1, "HSE06-D3(BJ)": 3.0, "rev-vdW-DF2": 4.3, "RPBE": null, "ωB97M-V": 1.6}, "spread_in_decades": 2.7}, {"celsius": 200, "log10_per_second": {"r²SCAN+rVV10": 6.0, "HSE06-D3(BJ)": 5.2, "rev-vdW-DF2": 6.2, "RPBE": null, "ωB97M-V": 4.0}, "spread_in_decades": 2.2}, {"celsius": 300, "log10_per_second": {"r²SCAN+rVV10": 7.2, "HSE06-D3(BJ)": 6.5, "rev-vdW-DF2": 7.4, "RPBE": null, "ωB97M-V": 5.6}, "spread_in_decades": 1.8}, {"celsius": 400, "log10_per_second": {"r²SCAN+rVV10": 8.1, "HSE06-D3(BJ)": 7.5, "rev-vdW-DF2": 8.2, "RPBE": null, "ωB97M-V": 6.7}, "spread_in_decades": 1.5}]}, {"of": "Backwards from the path's end over the saddle. The molecule can desorb instead, so this doesn't rank gases by how readily they react.", "rates": [{"celsius": 100, "log10_per_second": {"r²SCAN+rVV10": -12.0, "HSE06-D3(BJ)": -12.2, "rev-vdW-DF2": -10.2, "RPBE": null, "ωB97M-V": -14.2}, "spread_in_decades": 4.0}, {"celsius": 200, "log10_per_second": {"r²SCAN+rVV10": -6.9, "HSE06-D3(BJ)": -7.0, "rev-vdW-DF2": null, "RPBE": null, "ωB97M-V": -8.6}}, {"celsius": 300, "log10_per_second": {"r²SCAN+rVV10": -3.5, "HSE06-D3(BJ)": -3.6, "rev-vdW-DF2": null, "RPBE": null, "ωB97M-V": -4.9}}]}]}, "notes": ["A separate search over sites and conformers found no product of this equation alone that lies more than 0.05 eV below this path's."], "states": {"about": "All of these are r²SCAN+rVV10's, unless a key names another method. An atom's number is its place in the cell, and a bonded neighbour is any atom within about 1.3 times the sum of the covalent radii, which at a saddle can be a mere contact. Energies count from the surface before the step, with any arriving gas far away. An imaginary wavenumber is from DFT's curvature along a direction that the optimiser's model gave, so its size is a lower limit. Stiff vibrations are the harmonic ones above 1300 cm⁻¹, of the atoms around the reacting bonds alone. A slab's gap and edges are those of the whole thin slab at its k-points, surface states and underside included, so they aren't the material's own. Where a molecule has no bound empty level, its LUMO is a state of its box. The dipole is the whole cell's, and is positive where its positive end is on top.", "in_order": [{"state": "the surface before the step", "is": "a minimum", "lengths_Å": {"O138–H150": 1.0}, "stiff_vibrations_per_cm": [2991, 3830], "bonded_neighbours_Å": {"O138": "H150 1.00, Ga118 1.88, Ga126 1.93", "H150": "O138 1.00", "O156": "H162 0.96, Ga128 1.86"}, "bader_charges_e": {"O138": -1.3, "H150": 0.65, "O156": -1.25}, "gap_eV": {"r²SCAN+rVV10": 3.46, "HSE06-D3(BJ)": 4.69}, "band_edges_from_the_vacuum_eV": {"r²SCAN+rVV10": {"highest_filled": -6.92, "lowest_empty": -3.46}, "HSE06-D3(BJ)": {"highest_filled": -7.78, "lowest_empty": -3.09}}, "dipole_e_Å": -0.04}, {"state": "the arriving gas", "is": "a molecule of GaC₃H₉", "lengths_Å": {"Ga169–C174": 1.96}, "bonded_neighbours_Å": {"Ga169": "C170 1.96, C178 1.96, C174 1.96", "C174": "H176 1.09, H177 1.09, H175 1.09, Ga169 1.96"}, "bader_charges_e": {"Ga169": 1.31, "C174": -0.41}, "homo_lumo_gap_eV": {"r²SCAN+rVV10": 5.44, "HSE06-D3(BJ)": 6.18}}, {"state": "the path's start", "is": "a minimum", "energy_eV": -1.11, "lengths_Å": {"H150–C174": 3.54, "Ga169–O138": 4.4, "O138–H150": 0.99, "Ga169–C174": 1.99, "Ga169–O156": 2.13}, "bonded_neighbours_Å": {"O138": "H150 0.99, Ga118 1.88, Ga126 1.93", "H150": "O138 0.99", "O156": "H162 0.97, Ga128 1.92, Ga169 2.13", "Ga169": "C178 1.97, C174 1.99, C170 1.99, O156 2.13", "C174": "H177 1.09, H175 1.09, H176 1.10, Ga169 1.99"}, "bader_charges_e": {"O138": -1.29, "H150": 0.64, "O156": -1.27, "Ga169": 1.4, "C174": -0.4, "sum over the atoms from the gas": -0.04}, "gap_eV": {"r²SCAN+rVV10": 2.31, "HSE06-D3(BJ)": 3.24}, "dipole_e_Å": -0.36}, {"state": "the saddle", "is": "a saddle", "energy_eV": -0.34, "lengths_Å": {"H150–C174": 1.4, "Ga169–O138": 3.27, "O138–H150": 1.26, "Ga169–C174": 2.23, "Ga169–O156": 1.93}, "angles_deg": {"O138–H150–C174": 157, "Ga169–C174–H150": 74, "H150–O138–Ga169": 31, "C174–Ga169–O138": 52}, "imaginary_wavenumber_per_cm": 1112, "bonded_neighbours_Å": {"O138": "H150 1.26, Ga118 1.84, Ga126 1.87", "H150": "O138 1.26, C174 1.40", "O156": "H162 0.98, Ga128 1.91, Ga169 1.93", "Ga169": "O156 1.93, C178 1.96, C170 1.96, C174 2.23", "C174": "H176 1.09, H175 1.10, H177 1.10, H150 1.40, Ga169 2.23"}, "bader_charges_e": {"O138": -1.27, "H150": 0.47, "O156": -1.3, "Ga169": 1.47, "C174": -0.46}, "gap_eV": {"r²SCAN+rVV10": 3.27, "HSE06-D3(BJ)": 4.24}, "dipole_e_Å": 0.06}, {"state": "the path's end", "is": "a minimum", "energy_eV": -2.28, "lengths_Å": {"H150–C174": 1.09, "Ga169–O138": 1.93, "O138–H150": 4.19, "Ga169–C174": 4.68, "Ga169–O156": 1.99}, "bonded_neighbours_Å": {"O138": "Ga118 1.87, Ga126 1.91, Ga169 1.93", "H150": "C174 1.09", "O156": "H162 0.97, Ga128 1.91, Ga169 1.99", "Ga169": "O138 1.93, O156 1.99, C178 1.95, C170 1.97", "C174": "H176 1.09, H177 1.09, H150 1.09, H175 1.09"}, "bader_charges_e": {"O138": -1.31, "H150": -0.01, "O156": -1.26, "Ga169": 1.56, "C174": -0.02}, "gap_eV": {"r²SCAN+rVV10": 3.12, "HSE06-D3(BJ)": 4.07}, "dipole_e_Å": 0.02}, {"state": "the surface after the step", "is": "a minimum", "lengths_Å": {"Ga169–O138": 1.93, "Ga169–O156": 2.0}, "bonded_neighbours_Å": {"O138": "Ga118 1.87, Ga126 1.91, Ga169 1.93", "O156": "H162 0.97, Ga128 1.91, Ga169 2.00", "Ga169": "O138 1.93, O156 2.00, C178 1.96, C170 1.97"}, "bader_charges_e": {"O138": -1.32, "O156": -1.26, "Ga169": 1.57}, "gap_eV": {"r²SCAN+rVV10": 3.13, "HSE06-D3(BJ)": 4.08}, "band_edges_from_the_vacuum_eV": {"r²SCAN+rVV10": {"highest_filled": -6.5, "lowest_empty": -3.37}, "HSE06-D3(BJ)": {"highest_filled": -7.09, "lowest_empty": -3.01}}, "dipole_e_Å": 0.03}, {"state": "the leaving gas", "is": "a molecule of CH₄", "lengths_Å": {"H150–C174": 1.09}, "bonded_neighbours_Å": {"H150": "C174 1.09", "C174": "H177 1.09, H150 1.09, H176 1.09, H175 1.09"}, "bader_charges_e": {"H150": 0.0, "C174": 0.02}, "homo_lumo_gap_eV": {"r²SCAN+rVV10": 9.74, "HSE06-D3(BJ)": 10.18}}]}, "structures": {"about": "Positions in Å of the reacting groups and the atoms that hold them, with the vacuum along +z. The slab is periodic in its plane, so two bonded atoms may be printed a cell apart. The minima and saddles are r²SCAN+rVV10's.", "the path's start": "Ga118 8.60 6.95 14.12; Ga126 9.01 3.97 15.50; Ga128 11.32 7.86 15.52; O138 8.63 5.86 15.66; H150 9.14 6.35 16.35; O156 10.10 7.67 16.98; H162 9.46 8.41 16.96; Ga169 10.98 7.66 18.91; C170 12.82 8.14 18.33; H171 13.55 7.81 19.08; H172 12.94 9.22 18.20; H173 13.12 7.65 17.39; C174 10.72 5.77 19.46; H175 11.45 5.09 19.02; H176 9.71 5.43 19.23; H177 10.83 5.69 20.55; C178 9.82 9.01 19.75; H179 8.77 8.73 19.66; H180 10.04 9.10 20.82; H181 9.96 9.99 19.30", "the saddle": "Ga118 8.60 6.88 14.21; Ga126 9.02 3.99 15.51; Ga128 11.28 7.87 15.48; O138 8.64 5.81 15.70; H150 8.35 6.01 16.90; O156 10.04 7.96 16.93; H162 9.37 8.62 16.65; Ga169 9.39 7.17 18.57; C170 10.88 6.14 19.31; H171 11.39 6.73 20.07; H172 11.61 5.87 18.55; H173 10.54 5.22 19.80; C174 7.70 5.80 18.12; H175 7.49 4.77 17.80; H176 6.77 6.36 18.04; H177 7.89 5.68 19.19; C178 8.36 8.65 19.33; H179 7.54 8.94 18.66; H180 7.91 8.38 20.29; H181 9.00 9.52 19.48", "the path's end": "Ga118 8.60 6.90 14.22; Ga126 9.03 4.01 15.53; Ga128 11.34 7.85 15.50; O138 8.70 5.88 15.79; H150 6.54 3.68 18.62; O156 10.41 7.76 17.17; H162 10.36 8.63 17.59; Ga169 8.77 6.68 17.54; C170 9.28 5.46 19.01; H171 8.88 5.89 19.93; H172 10.36 5.39 19.13; H173 8.85 4.45 18.94; C174 6.81 2.66 18.90; H175 5.91 2.04 18.90; H176 7.25 2.66 19.90; H177 7.52 2.24 18.19; C178 7.38 7.97 18.03; H179 6.52 7.45 18.45; H180 7.81 8.58 18.83; H181 7.04 8.67 17.28"}, "run_times": ["search for the step's paths with the learned potential PET-MAD and D3(BJ) (181 atoms): 4,709 s on 16 vCPUs (Intel Xeon).", "first guesses at the step's saddles with the learned potential PET-MAD and D3(BJ) (181 atoms): 530 s on 16 vCPUs (AMD EPYC).", "searches for saddles and their ends with a learned potential, and not DFT, 3 runs (181 atoms): 45 to 184 s each on one shared H100.", "turning groups about their bonds, with no energies: 4 s on 4 vCPUs (AMD EPYC).", "relaxations with a learned potential, and not DFT, 2 runs (176 to 181 atoms): 50 to 55 s each on one shared H100.", "checks of the proposed structures with the learned potential PET-MAD and D3(BJ), 2 runs (181 atoms): 42 to 230 s each on 8 vCPUs (AMD EPYC, Intel Xeon).", "r²SCAN+rVV10 relaxation in our DFT code, with the learned potential PET-MAD choosing the steps, 10 runs (168 to 181 atoms): 39 to 96 s each on 16 vCPUs (AMD EPYC).", "r²SCAN+rVV10 single point in our DFT code, with a search for lower electronic states, 13 runs (168 to 181 atoms): 55 to 145 s each on 16 vCPUs (AMD EPYC, Intel Xeon).", "r²SCAN+rVV10 relaxation of a molecule in our DFT code, with the learned potential PET-MAD choosing the steps, 3 runs (5 to 13 atoms): 15 to 44 s each on 8 vCPUs (AMD EPYC).", "r²SCAN+rVV10 single point of a molecule in our DFT code, with a search for lower electronic states, 3 runs (5 to 13 atoms): 19 to 37 s each on 8 vCPUs (AMD EPYC).", "r²SCAN+rVV10 search for saddles and their ends in our DFT code, with the learned potential PET-MAD choosing the steps (181 atoms): 2,006 s on 16 vCPUs (AMD EPYC).", "search for the lowest product with the learned potential PET-MAD and D3(BJ) (181 atoms): 780 s on 16 vCPUs (AMD EPYC).", "rev-vdW-DF2 single point of a molecule in our DFT code, with a search for lower electronic states, 2 runs (5 to 13 atoms): 14 to 20 s each on 8 vCPUs (AMD EPYC).", "RPBE single point of a molecule in our DFT code, with a search for lower electronic states, 2 runs (5 to 13 atoms): 10 to 11 s each on 8 vCPUs (AMD EPYC).", "HSE06-D3(BJ) single point of a molecule in our DFT code, with a search for lower electronic states, 2 runs (5 to 13 atoms): 15 to 38 s each on 8 vCPUs (AMD EPYC).", "ωB97M-V single point of a molecule in our DFT code, with a search for lower electronic states, 2 runs (5 to 13 atoms): 29 to 98 s each on 8 vCPUs (AMD EPYC).", "rev-vdW-DF2 single point in our DFT code, with a search for lower electronic states (168 atoms): 60 s on 16 vCPUs (AMD EPYC).", "RPBE single point in our DFT code, with a search for lower electronic states (168 atoms): 49 s on 16 vCPUs (Intel Xeon).", "HSE06-D3(BJ) single point in our DFT code, with a search for lower electronic states (168 atoms): 18 s on one H200.", "ωB97M-V single point in our DFT code, with a search for lower electronic states (168 atoms): 33 s on one H200.", "rev-vdW-DF2 single points on 4 structures in our DFT code, with a search for lower electronic states (181 atoms): 207 s on 16 vCPUs (AMD EPYC).", "RPBE single points on 4 structures in our DFT code, with a search for lower electronic states (181 atoms): 169 s on 16 vCPUs (AMD EPYC).", "HSE06-D3(BJ) single points on 4 structures in our DFT code, with a search for lower electronic states (181 atoms): 70 s on one H200.", "ωB97M-V single points on 4 structures in our DFT code, with a search for lower electronic states (181 atoms): 128 s on one H200.", "r²SCAN+rVV10 force constants by finite differences in our DFT code, 5 runs (168 to 181 atoms): 374 to 1,276 s each on 16 vCPUs (AMD EPYC).", "r²SCAN+rVV10 force constants by finite differences in our DFT code, 2 runs (5 to 13 atoms): 56 to 386 s each on 8 vCPUs (AMD EPYC)."]}